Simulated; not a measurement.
{"formula": "Pd7AuP2", "space_group": "I4/mmm", "property": "electric field gradients and quadrupole couplings", "method": {"name": "r²SCAN", "program": "dft", "known_error": "These runs use's own PAW data, which differ from the ground state's."}, "notes": ["The gradients are for atoms at rest. Vzz is the tensor's principal value of largest size. A coupling is the size of eQVzz/h, for the isotope's tabulated quadrupole moment Q (Stone, IAEA, INDC(NDS)-0833, 2021). A site's number counts its element's sites in the structure's order.", "Spin–orbit coupling is left out, which can move the gradients at and beside Au. In our tests it moved some heavy elements' by next to nothing, and Bi's in Bi₂Se₃ by over half."], "caution": "Some of these results are doubtful; see the notes after them.", "structure": {"cell": {"a": 3.956, "c": 19.579}, "sites": [["Pd", "2a", 0, 0, 0], ["Pd", "4d", 0, 0.5, 0.25], ["Pd", "8g", 0, 0.5, 0.1063], ["Au", "2b", 0, 0, 0.5], ["P", "4e", 0, 0, 0.1721]], "relaxed_in": "r²SCAN", "starting_structure": "a calculated one from the Alexandria database"}, "values": {"sites": {"Pd1": {"Vzz_1e21_V_per_m2": null}, "Pd2": {"Vzz_1e21_V_per_m2": null}, "Pd3": {"Vzz_1e21_V_per_m2": null}, "Au": {"Vzz_1e21_V_per_m2": 2.31, "asymmetry": 0.0, "Vzz_axis": "along c", "isotope": "197Au", "quadrupole_coupling_size_MHz": 30.5, "highest_NQR_line_MHz": 15.3}, "P": {"Vzz_1e21_V_per_m2": 0.23, "asymmetry": 0.0}}}, "ground_state": {"method": "r²SCAN", "program": "dft", "energy_above_hull_meV_per_atom": 42, "magnetic_order": "none"}, "notes_on_the_results": {"notes": ["In 10²¹ V/m², Vzz comes out as +2.2 (asymmetry 0.00) at Pd1, −1.74 (asymmetry 0.00) at Pd2 and +3.64 (asymmetry 0.86) at Pd3. That isn't given as a value, since it's what is left of large parts that cancel, on which our codes have disagreed.", "At Au, a coarser mesh of k-points changes the gradient by 11%.", "By Löwdin's projections in the DFT code, Au's d orbitals hold 9.75 electrons, and dxy + dx²−y² − (dxz + dyz)/2 − dz² is 0.00, with z along the axis of Vzz. These counts move charge from anions to cations, so they compare only between sites with like neighbours, and to about 0.03 electron. A positive imbalance makes Vzz more positive, but uneven p orbitals, which aren't counted, often outweigh it.", "The gradient at Au is less sure than the known error says. Those of linear gold(I) were 11 to 38% too small, and those of square-planar gold(III) up to 1.9 mm/s off, most of all where the measured one is near zero.", "At P, a coarser mesh of k-points may change the gradient by up to a quarter, or by 0.04 × 10²¹ V/m² where it is small.", "Where the asymmetry is near 1, Vzz's sign and axis say little."]}, "run_times": {"this_property": ["r²SCAN single point with electric field gradients (10 atoms, 2,700 k-points): 2.2 min on 4 vCPUs (Intel Xeon).", "r²SCAN single point with electric field gradients on a coarser k-mesh as a check (10 atoms, 1,600 k-points): 42 s on 4 vCPUs (Intel Xeon).", "r²SCAN single point (10 atoms, 675 k-points): 27 s on 4 vCPUs (AMD EPYC).", "Together these used 13 vCPU-minutes."]}}